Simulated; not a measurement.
{"formula": "Ge4Te3Se", "space_group": "R3m", "property": "Seebeck coefficient against doping and temperature", "of": {"carriers": "electrons"}, "method": {"name": "Boltzmann equation at a constant relaxation time, on HSE06's bands with spin–orbit coupling, as our own script fitted them to its levels and r²SCAN's", "program": "The DFT code and BoltzTraP2 26.3.1", "known_error": "In our tests on 16 doped crystals with gaps under 1 eV in r²SCAN, it missed 66 measured coefficients by 20 μV/K in the median, and nine in ten by under 70."}, "notes": ["BoltzTraP2 interpolated the bands from 639 k-points that symmetry leaves distinct, and misses further points near the edges by about 3 meV.", "Each mass is that of one parabolic band with as many electrons and the same conductivity or Seebeck coefficient. Those are of the electrons alone, and count the undoped crystal's own among them.", "The values without an axis are for grains of all orientations side by side.", "While one sign of carrier conducts, the coefficient depends on how the relaxation time changes with energy, and not on its length. The second set of values has scattering in proportion to the density of states, which in doped crystals missed measurements by more, nearly always falling short, and sometimes had the wrong sign.", "Doping only moves the Fermi level in the static crystal's bands, which is crude at 10²¹ per cm³. Phonon drag and polarons are left out, and whether the crystal can be so doped or so heated isn't calculated.", "The remaining notes are on the crystal's structure and ground state.", "The ground state's two gaps alone don't show whether spin–orbit coupling has inverted the bands."], "caution": "Some of these results are doubtful; see the notes after them.", "values": {"net_doping_per_cm3": [1e+18, 1e+19, 1e+20, 1e+21], "seebeck_coefficient_microvolt_per_K": {"300 K": [-402, -211, -58, null], "600 K": [-95, -277, -115, -86], "900 K": [98, -118, -176, -125]}, "seebeck_coefficient_with_scattering_by_density_of_states_microvolt_per_K": {"300 K": [-360, -179, -37, null], "600 K": [-293, -246, -69, 1], "900 K": [-131, -205, -99, -3]}, "seebeck_coefficient_by_axis_microvolt_per_K": {"a": {"300 K": [-446, -247, -66, null], "600 K": [7, -296, -125, -88], "900 K": [166, -71, -185, -129]}, "c": {"300 K": [-377, -186, -47, null], "600 K": [-234, -257, -101, -82], "900 K": [-42, -191, -163, -119]}}, "conductivity_over_relaxation_time_1e18_per_ohm_m_s": {"300 K": [0.085, 0.83, 7.6, null], "600 K": [0.17, 0.8, 7.3, 56], "900 K": [1.1, 1.2, 6.9, 56]}, "conductivity_over_relaxation_time_by_axis_1e18_per_ohm_m_s": {"a": {"300 K": [0.047, 0.51, 6.7, null], "600 K": [0.15, 0.61, 6.4, 53], "900 K": [1.1, 1.1, 6.2, 53]}, "c": {"300 K": [0.16, 1.5, 9.4, null], "600 K": [0.22, 1.2, 8.9, 63], "900 K": [1.1, 1.4, 8.3, 61]}}, "undoped_seebeck_coefficient_microvolt_per_K": {"300 K": 201, "600 K": 151, "900 K": 127}, "undoped_seebeck_coefficient_with_scattering_by_density_of_states_microvolt_per_K": {"300 K": -299, "600 K": -172, "900 K": -114}, "undoped_seebeck_coefficient_by_axis_microvolt_per_K": {"a": {"300 K": 476, "600 K": 260, "900 K": 193}, "c": {"300 K": -186, "600 K": -53, "900 K": -16}}, "undoped_conductivity_over_relaxation_time_1e18_per_ohm_m_s": {"300 K": 0.0011, "600 K": 0.17, "900 K": 1.1}, "undoped_conductivity_over_relaxation_time_by_axis_1e18_per_ohm_m_s": {"a": {"300 K": 0.001, "600 K": 0.16, "900 K": 1.1}, "c": {"300 K": 0.0014, "600 K": 0.17, "900 K": 1.0}}, "undoped_carriers_of_each_sign_per_cm3": {"300 K": 5500000000000000.0, "600 K": 8.7e+17, "900 K": 6.1e+18}, "fermi_level_above_the_conduction_band_bottom_eV": {"300 K": [-0.06, 0.01, 0.15, null], "600 K": [-0.15, -0.04, 0.14, 0.49], "900 K": [-0.15, -0.1, 0.11, 0.46]}, "conductivity_mass_in_electron_masses": {"300 K": [0.33, 0.34, 0.37, null], "600 K": [0.36, 0.36, 0.39, 0.5], "900 K": [0.38, 0.39, 0.41, 0.51]}, "seebeck_mass_in_electron_masses": {"300 K": [0.49, 0.49, 0.42, null], "600 K": [0.46, 0.46, 0.46, 1.5], "900 K": [0.51, 0.51, 0.58, 1.6]}, "highest_power_factor_over_relaxation_time_1e10_W_per_m_K2_s": {"300 K": 9.9, "600 K": 41, "900 K": 88}, "doping_at_that_power_factor_per_cm3": {"300 K": 1e+21, "600 K": 1e+21, "900 K": 1e+21}, "seebeck_coefficient_at_that_power_factor_microvolt_per_K": {"300 K": -43, "600 K": -86, "900 K": -125}, "with_a_coefficient_of_at_least_100_microvolt_per_K": {"highest_power_factor_over_relaxation_time_1e10_W_per_m_K2_s": {"300 K": 4.0, "600 K": 9.7}, "doping_at_that_power_factor_per_cm3": {"300 K": 2e+19, "600 K": 6e+19}, "seebeck_coefficient_at_that_power_factor_microvolt_per_K": {"300 K": -154, "600 K": -143}}, "gap_of_these_bands_eV": 0.42}, "structure": {"cell": {"a": 8.236, "c": 10.785}, "sites": [["Ge", "3a", 0, 0, 0], ["Ge", "9b", 0.1575, 0.8425, 0.3335], ["Te", "9b", 0.1664, 0.8336, 0.802], ["Se", "3a", 0, 0, 0.4559]], "relaxed_in": "r²SCAN+rVV10", "starting_structure": "an ordered model of a disordered alloy, made by putting other elements into a structure from the Materials Project or the Crystallography Open Database and relaxing it with the learned potential PET-OMat"}, "ground_state": {"method": "r²SCAN+rVV10", "program": "dft", "energy_above_hull_meV_per_atom": 47, "magnetic_order": "none"}, "notes_on_the_results": {"notes": ["The bands are r²SCAN's, corrected by a fit to HSE06's own levels at 36 k-points. Near the edges the fit misses a point that is left out of it by about 8 meV, on average.", "The bands have a gap of 0.42 eV, against a gap of 0.29 eV in r²SCAN with spin–orbit coupling. HSE06 was made self-consistent on a thin k-mesh, which can widen a narrow gap by about 0.05 eV.", "Within 0.3 eV of their bottom, the conduction bands have minima at the zone-boundary point k = (0, 0, 1.5) (one valley) and at the zone-boundary point k = (0, 0, 1.5) (one valley, with one spin, 0.30 eV higher). Here k is in the reciprocal axes of the conventional cell. Valleys with a barrier of under 15 meV between them count as one. Where the coupling parts the spins, a valley that is named for a point may lie beside it.", "The undoped crystal's own electrons and holes change the coefficient by 10 μV/K or more up to 10¹⁹ per cm³ at 600 K and up to 10¹⁹ at 900 K, and the second set's often at heavier doping and lower temperature too. Those values, of which some even have their sign reversed, hang on the gap, and on giving electrons and holes the same relaxation time.", "The undoped values hang on the gap, and the coefficient above all on the assumption that electrons and holes have the same relaxation time. At 300, 600 and 900 K the two sets disagree even in its sign, so the bands alone don't settle it. At 300 K they hold only for a perfect crystal, since a real one's defects can outnumber so few carriers.", "A null Seebeck coefficient at one doping is where the Fermi level would lie over 0.5 eV beyond the gap, which wasn't calculated.", "The highest power factor is sought among the dopings of 10¹⁷ to 10²¹ per cm³ that give the coefficient the carriers' own sign, and leave the Fermi level within 0.5 eV of the gap. At 300, 600 and 900 K it is still rising at one of those limits. At 300 and 600 K its coefficient is under 100 μV/K in size, so the carriers' own conduction of heat would leave a poor thermoelectric.", "The remaining notes are on the crystal's structure and ground state.", "In r²SCAN+rVV10, a gap as narrow as this crystal's is often half the real one, or less."]}, "run_times": {"this_property": ["r²SCAN single point, 2 runs (8 atoms): 6 s (54 k-points) and 7 s (196 k-points) on 4 vCPUs (AMD EPYC).", "r²SCAN single point with band energies, 3 runs (8 atoms, 108 k-points): from 9 s (bands at 28 k-points) to 20 s (bands at 101 k-points) on 4 vCPUs (AMD EPYC), summing to 40 s.", "r²SCAN+SOC single point with band energies, 12 runs (8 atoms, 108 k-points): from 7 s (bands at 6 k-points) to 42 s (bands at 90 k-points) on 16 vCPUs (AMD EPYC), summing to 5.0 min.", "Gaussian-process model of a hybrid's correction to the bands, 3 runs: 3 to 4 s each on 4 vCPUs (AMD EPYC), summing to 10 s.", "HSE06+SOC single point with band energies, 2 runs (8 atoms, 3×3×3 k-mesh, light settings): 3.2 min (bands at 12 k-points) and 4.0 min (bands at 18 k-points) on 16 vCPUs (AMD EPYC).", "BoltzTraP2, band interpolation and Boltzmann transport (8 atoms, 24 bands, 639 irreducible k-points): 26 s on 4 vCPUs (AMD EPYC).", "BoltzTraP2, band interpolation and search for valleys (8 atoms, 24 bands, 639 irreducible k-points): 22 s on 4 vCPUs (AMD EPYC).", "Together these used 3.4 vCPU-hours."]}}